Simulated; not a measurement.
{"property": "formation energy and charge levels of a defect in a 2D semiconductor or insulator", "host": "monolayer PtSe₂ (1T)", "formula": "PtSe2", "defect": "a vacancy on a site of Pt beside O on a site of Se", "symbol": "v_Pt–O_Se", "series": ["Atoms on a site of Pt, beside O on a site of Se, in monolayer PtSe₂, with what is put in changing", "Monolayers with a vacancy on the site of a cation beside O on the site of an anion, with the host changing"], "method": "Plane-wave PAW DFT in our DFT code, on a free-standing monolayer that repeats only in its plane, with no symmetry and no vibrations. r²SCAN+rVV10 made 121 rough relaxations in a cell of 36 sites at one k-point, from different sites, remade bonds, random moves and net spins, and from the lowest neutral shapes among 120 relaxations in a learned potential. The search had no starts from the learned potential PET-MAD. In 3,051 other cases its starts gave a neutral form over 0.1 eV (4% of a typical gap) below the other first starts' in 1.0%, and such a form of another defect in 2.4%. That test covered only neutral states. r²SCAN+rVV10 relaxed the lowest few at each charge in the main cell of 75 sites at Γ, and HSE06, which has no dispersion here, relaxed the lowest few of those, and each charge's shape at the next. r²SCAN+rVV10 also tried HSE06's lowest. rev-vdW-DF2 relaxed only r²SCAN+rVV10's lowest, or failing that HSE06's. Each of these three functionals has its own lattice, which is held. Forces were brought under 0.025 eV/Å. The charges from −2 to +2 were tried. The screened hybrid is a single point on HSE06's structure. It is r²SCAN with a share of exact exchange that follows the sheet's calculated screening, from 6% at short range to 100% at long range. Spin–orbit coupling is only in the values that name it, which are single points with any moment along the normal. Each listed charge's lowest state in the main cell was tested by our DFT code's search for lower electronic states. A charged cell is corrected to a lone defect by our own form of the dielectric-slab correction (after Komsa and others, Phys. Rev. X 4, 031044), with r²SCAN+rVV10's static polarisabilities and the far atoms' potentials.", "lab_check_and_known_error": "This kind missed its lab check for levels, sites and ionisation energies, and passed it for the type of doping. The levels were measured by tunnelling in Mo and W dichalcogenides on substrates, while these sheets are free, and are themselves uncertain by 0.1 to 0.35 eV. With spin–orbit shifts added, HSE06's one-electron levels missed 21 measured depths by 0.30 eV on average (14% of the gap, against a mark of 10%), mostly by being shallower, and ordered 87% of clearly different pairs rightly. Its charge transition levels missed 12 by 0.29 eV (15%), the screened hybrid's by 0.27 (14%), and both ordered only 55% rightly. HSE06 had the measured type of doping in 24 of 26 cases, and the site, shape or spin in 10 of 14, some of them measured on thicker crystals, and two hosts' ionisation energies missed by 3% on average. Before doubtful measurements were set aside those were 25 of 29, 10 of 15 and, for three hosts, 6%. No formation energy was checked against a measurement. In r²SCAN+rVV10, and mostly in Mo and W dichalcogenides, a cell about twice as large moved formation energies and levels by 0.02 eV on average (under 1% of the mean energy or gap), though a shallow carrier's can move by 0.2. In that functional VASP repeated 49 formation energies to 0.02 eV on average (0.7% of their mean size), and 99 levels to under 0.01 eV (0.3% of the gap). In 59 cases from across this kind, a search with three times the starts found an HSE06 state that was over 0.1 eV lower (4% of a typical gap) at 10 of 195 charges, by up to 0.85 eV, though at none in a Mo or W dichalcogenide.", "definitions": "A defect counts as named while its guests stay near their sites and no other atom leaves its own by most of a bond. Other defects of the same atoms, such as swaps, weren't searched in full. Charge transition levels are thermodynamic, between the lowest shapes and spins found at each charge, and include the weakly screened energy of charging a sheet in vacuum. Of the band gaps, only the screened hybrid's and G₀W₀'s have that energy too, so a level just beyond another method's edge (a negative depth) can be inside a free sheet's gap. The screened hybrid's depths can be a few tenths of an eV too large, as its gap is mostly wider than G₀W₀'s and lacks spin–orbit coupling. A substrate or a dielectric would narrow the gap, and make donors and acceptors shallower. A carrier spreads over the cell if its mean weight on the outer half of the atoms is over 60% of that on all. A charge that is only such a carrier isn't counted, and a method that doesn't hold a charge has no value for its levels. A defect that is positive at mid-gap acts as a donor, and one that is negative as an acceptor, while a neutral one may still be a deep trap. There two charges are given where a level lies within 0.1 eV, and a neutral defect's spread carrier counts as given up. The screening length is 2π times the in-plane polarisability. One-electron levels are Kohn–Sham eigenvalues above that method's valence band, aligned by the far atoms with no charge correction. They're among the ten bands on either side of the last filled one, less those that spread over the cell. Without spin or spin–orbit coupling each holds two electrons. HSE06's solid reservoirs have r²SCAN+rVV10's cells, which are scaled to its own minimum unless they hold layers, chains or molecules. In a limit that is rich in one of the host's elements, the monolayer sets the other's, and no further compound is considered. A method in which the monolayer is unstable against its elements has no such limits. Heights count from the bent sheet, and nearest atoms are in Å from the defect's middle, with z along the normal. Moments are Hirshfeld's. A small v is a vacancy.", "notes": ["HSE06 suits metals poorly, so its formation energies that rest on metallic Pt are less sure, though the levels don't rest on that. In HSE06, r²SCAN+rVV10 and rev-vdW-DF2 that metal has a cohesion of about 4.9, 6.1 and 5.9 eV an atom.", "In HSE06 and r²SCAN+rVV10 neutral v_Pt–O_Se is metastable, since the same atoms are lower as another defect, which is described at the end. No barrier between them was calculated, and no other neutral value is of that form.", "v_Pt–O_Se(+1) is counted, in r²SCAN+rVV10 and the runs that start from it, with another shape. There: One O lies 0.20 Å inwards and 0.44 Å sideways from a site of Se, with 2 Pt at 2.06 Å. A site of Pt is empty, and around it Se–Se is 2.43 (×2), 3.27 (×2), 3.55 (×2) and 3.73 (×2) Å, against 3.40 and 3.68 Å in the perfect sheet. The two sites are 2.51 Å apart. Of the host's atoms, these have drawn together: Se–Se from 3.40 to 2.43 Å (×2). The sheet bends by 0.2 Å across the cell.", "v_Pt–O_Se(0) is counted, in r²SCAN+rVV10 and the runs that start from it, with another shape. There: One O lies 0.17 Å inwards and 0.47 Å sideways from a site of Se, with 2 Pt at 2.07 Å. A site of Pt is empty, and around it Se–Se is 2.43 (×2), 3.25, 3.27, 3.60 (×2) and 3.83 (×2) Å, against 3.40 and 3.68 Å in the perfect sheet. The two sites are 2.51 Å apart. Of the host's atoms, these have drawn together: Se–Se from 3.40 to 2.43 Å (×2). The sheet bends by 0.2 Å across the cell.", "v_Pt–O_Se(-1) is counted, in r²SCAN+rVV10 and the runs that start from it, with another shape. There: One O lies 0.21 Å inwards and 0.51 Å sideways from a site of Se, with 2 Pt at 2.06 Å. A site of Pt is empty, and around it Se–Se is 2.41, 3.01, 3.31 (×2), 3.55, 3.63, 3.78 and 3.96 Å, against 3.40 and 3.68 Å in the perfect sheet. The two sites are 2.51 Å apart. Of the host's atoms, these have drawn together: Se–Se from 3.40 to 2.41 Å. The sheet bends by 0.2 Å across the cell.", "v_Pt–O_Se(-2) is counted, in r²SCAN+rVV10 and the runs that start from it, with a net spin of 0 μB and another shape. There: One O lies 0.24 Å inwards and 0.52 Å sideways from a site of Se, with 2 Pt at 2.05 and 2.07 Å. A site of Pt is empty, and around it Se–Se is 2.40, 3.27, 3.33, 3.44, 3.49, 3.68, 3.71 and 4.04 Å, against 3.40 and 3.68 Å in the perfect sheet. The two sites are 2.50 Å apart. Of the host's atoms, these have drawn together: Se–Se from 3.40 to 2.40 Å. The sheet bends by 0.2 Å across the cell.", "v_Pt–O_Se(-2) has another spin within 0.05 eV in HSE06, so its spin is undecided.", "In HSE06 the level to the charge +2 lies well inside the valence band, and isn't listed."], "host_values": {"lattice_constants_Å": {"HSE06": [3.692], "r²SCAN+rVV10": [3.684], "rev-vdW-DF2": [3.719]}, "bonds_in_HSE06_Å": {"Pt–Se": [2.5]}, "band_gap_eV": {"HSE06": 1.98, "screened hybrid": 2.47, "r²SCAN+rVV10": 1.57, "rev-vdW-DF2": 1.3, "r²SCAN+rVV10 with spin–orbit coupling": 1.4, "G₀W₀ from r²SCAN, on HSE06's structure": 2.35}, "valence_band_from_the_vacuum_eV": {"HSE06": -6.13, "screened hybrid": -6.44, "r²SCAN+rVV10": -5.95, "rev-vdW-DF2": -5.86, "r²SCAN+rVV10 with spin–orbit coupling": -5.75}, "static_screening_length_in_r²SCAN+rVV10_Å": 45.9, "formation_energy_eV_per_formula_unit": {"HSE06": -1.55, "r²SCAN+rVV10": -1.06, "rev-vdW-DF2": -0.88}}, "formation_energy_when_neutral_eV": {"caution": "Some of these results are doubtful; see the notes after them.", "from O₂ gas, fcc Pt and solid Se (P3_121)": {"HSE06": 4.3, "r²SCAN+rVV10": 3.64, "rev-vdW-DF2": 3.12}, "on the two limits": "They are lower bounds, since a guest's own compounds with the host's elements may form first, which can raise them by several eV.", "Pt-rich, with O from O₂ gas": {"HSE06": 3.52, "r²SCAN+rVV10": 3.11, "rev-vdW-DF2": 2.68}, "Se-rich, with O from O₂ gas": {"HSE06": 2.74, "r²SCAN+rVV10": 2.57, "rev-vdW-DF2": 2.24}, "notes_on_the_results": {"caution": ["At the charge 0, r²SCAN+rVV10 has another shape or spin than HSE06, and rev-vdW-DF2 starts from that. At the charge 0 the same atoms were 0.2 eV lower as another defect, in HSE06, which isn't counted."]}}, "energy_to_part_it_into_its_two_neutral_defects_eV": {"HSE06": 0.34, "r²SCAN+rVV10": 0.2, "rev-vdW-DF2": 0.21}, "charge_with_the_Fermi_level_at_mid_gap": {"HSE06": "0", "screened hybrid": "0", "r²SCAN+rVV10": "0", "rev-vdW-DF2": "0"}, "charges_stable_within_the_gap": {"HSE06": [1, 0, -1], "screened hybrid": [1, 0, -1]}, "charge_transition_levels": [{"transition": "(+1/0)", "caution": "Some of these results are doubtful; see the notes after them.", "from_the_vacuum_eV": {"HSE06": -5.85, "screened hybrid": -5.84, "r²SCAN+rVV10": -5.83, "rev-vdW-DF2": -5.8, "r²SCAN+rVV10 with spin–orbit coupling": -5.83}, "above_the_valence_band_eV": {"HSE06": 0.29, "screened hybrid": 0.6, "r²SCAN+rVV10": 0.12, "rev-vdW-DF2": 0.06, "r²SCAN+rVV10 with spin–orbit coupling": -0.08}, "below_the_conduction_band_eV": {"HSE06": 1.69, "screened hybrid": 1.87, "r²SCAN+rVV10": 1.46, "rev-vdW-DF2": 1.25, "r²SCAN+rVV10 with spin–orbit coupling": 1.47}, "notes_on_the_results": {"caution": ["At the charge +1, r²SCAN+rVV10 has another shape or spin than HSE06, and rev-vdW-DF2 starts from that. At the charge 0, r²SCAN+rVV10 has another shape or spin than HSE06, and rev-vdW-DF2 starts from that. At the charge 0 the same atoms were 0.2 eV lower as another defect, in HSE06, which isn't counted."]}}, {"transition": "(0/-1)", "caution": "Some of these results are doubtful; see the notes after them.", "from_the_vacuum_eV": {"HSE06": -4.58, "screened hybrid": -4.58, "r²SCAN+rVV10": -4.58, "rev-vdW-DF2": -4.6, "r²SCAN+rVV10 with spin–orbit coupling": -4.59}, "above_the_valence_band_eV": {"HSE06": 1.56, "screened hybrid": 1.86, "r²SCAN+rVV10": 1.37, "rev-vdW-DF2": 1.26, "r²SCAN+rVV10 with spin–orbit coupling": 1.16}, "below_the_conduction_band_eV": {"HSE06": 0.42, "screened hybrid": 0.62, "r²SCAN+rVV10": 0.2, "rev-vdW-DF2": 0.04, "r²SCAN+rVV10 with spin–orbit coupling": 0.23}, "notes_on_the_results": {"caution": ["At the charge 0, r²SCAN+rVV10 has another shape or spin than HSE06, and rev-vdW-DF2 starts from that. At the charge -1, r²SCAN+rVV10 has another shape or spin than HSE06, and rev-vdW-DF2 starts from that. At the charge 0 the same atoms were 0.2 eV lower as another defect, in HSE06, which isn't counted."]}}, {"transition": "(-1/-2)", "from_the_vacuum_eV": {"HSE06": -3.73, "screened hybrid": -3.83, "r²SCAN+rVV10": -3.88, "rev-vdW-DF2": -3.91, "r²SCAN+rVV10 with spin–orbit coupling": -3.87}, "above_the_valence_band_eV": {"HSE06": 2.41, "screened hybrid": 2.61, "r²SCAN+rVV10": 2.07, "rev-vdW-DF2": 1.95, "r²SCAN+rVV10 with spin–orbit coupling": 1.89}, "below_the_conduction_band_eV": {"HSE06": -0.43, "screened hybrid": -0.14, "r²SCAN+rVV10": -0.5, "rev-vdW-DF2": -0.65, "r²SCAN+rVV10 with spin–orbit coupling": -0.49}, "notes_on_the_results": {"caution": ["At the charge -1, r²SCAN+rVV10 has another shape or spin than HSE06, and rev-vdW-DF2 starts from that. At the charge -2, r²SCAN+rVV10 has another shape or spin than HSE06, and rev-vdW-DF2 starts from that."]}}], "agreement_of_the_methods": "HSE06, r²SCAN+rVV10 and rev-vdW-DF2 agree on the sign of the formation energy from the elements, and span 1.18 eV, or 27% of the largest. HSE06, screened hybrid, r²SCAN+rVV10 and rev-vdW-DF2 agree on its charge at mid-gap. From the vacuum, the 4 functionals' (+1/0) levels span 0.05 eV, or 3% of HSE06's gap. From the vacuum, the 4 functionals' (0/-1) levels span 0.02 eV, or 1% of HSE06's gap. From the vacuum, the 4 functionals' (-1/-2) levels span 0.18 eV, or 9% of HSE06's gap.", "states": [{"charge": 1, "method": "HSE06", "net_spin_μB": 1, "structure": "One O lies 0.85 Å inwards and 0.82 Å sideways from a site of Se, with 1 Se at 1.76 Å and 1 Pt at 2.15 Å. From it, that site's other neighbours are 1 Pt at 3.05 Å. A site of Pt is empty, and around it Se–Se is 2.40, 3.32, 3.46, 3.53 (×2), 3.72, 3.77 and 3.80 Å, against 3.37 and 3.69 Å in the perfect sheet. The two sites are 2.50 Å apart. Of the host's atoms, these have drawn together: Se–Se from 3.37 to 2.40 Å. The sheet bends by 0.3 Å across the cell.", "largest_moments_μB": ["Se 0.70"], "Bader_charges_e": ["O -0.95"], "one_electron_levels_in_the_gap_eV": {"HSE06": ["0.12: up, filled, 84% on Se, 16% on Pt", "1.54: up, empty, 58% on Se, 39% on Pt", "1.71: up, empty, 70% on Se, 29% on Pt", "0.13: down, filled, 83% on Se, 16% on Pt", "0.83: down, empty, 85% on Se, 14% on Pt", "1.57: down, empty, 59% on Se, 38% on Pt", "1.73: down, empty, 70% on Se, 29% on Pt"], "r²SCAN+rVV10 with spin–orbit coupling": ["0.22: empty", "0.91: empty", "0.94: empty", "1.24 (×2): empty"]}, "charge_correction_eV": 0.72, "nearest_atoms": ["O -0.43 0.38 0.45", "Se -1.37 -0.26 -0.89", "Se 1.71 -2.24 0.86", "Se 0.34 -3.11 -0.91", "Pt -1.71 2.00 -0.12", "Pt 2.05 1.98 -0.30", "Se -1.90 -2.45 1.74", "Se 2.29 0.05 -1.77", "Se -3.46 0.99 1.35", "Se 0.13 3.06 -1.46", "Pt -3.41 -1.23 0.22", "Se 3.77 0.86 1.07", "Pt 3.78 -1.25 -0.25", "Se 2.01 4.00 1.18", "Pt -1.57 -4.38 0.24", "Se -1.60 4.07 1.26", "Pt 2.12 -4.55 0.03"], "next_states_found": [{"higher_by_eV": {"HSE06": 0.15}, "net_spin_μB": 1, "structure": "One O lies 0.19 Å inwards and 0.46 Å sideways from a site of Se, with 2 Pt at 2.06 Å. A site of Pt is empty, and around it Se–Se is 2.40 (×2), 3.29 (×2), 3.54 (×2) and 3.74 (×2) Å, against 3.37 and 3.69 Å in the perfect sheet. The two sites are 2.50 Å apart. Of the host's atoms, these have drawn together: Se–Se from 3.37 to 2.40 Å (×2). The sheet bends by 0.2 Å across the cell."}]}, {"charge": 0, "method": "HSE06", "net_spin_μB": 0, "structure": "One O lies 0.81 Å inwards and 0.80 Å sideways from a site of Se, with 1 Se at 1.75 Å and 1 Pt at 2.12 Å. From it, that site's other neighbours are 1 Pt at 3.05 Å. A site of Pt is empty, and around it Se–Se is 2.39, 3.30, 3.50, 3.52, 3.60, 3.77, 3.80 and 3.82 Å, against 3.37 and 3.69 Å in the perfect sheet. The two sites are 2.50 Å apart. Of the host's atoms, these have drawn together: Se–Se from 3.37 to 2.39 Å. The sheet bends by 0.3 Å across the cell.", "Bader_charges_e": ["O -0.94"], "one_electron_levels_in_the_gap_eV": {"HSE06": ["0.08: filled, 84% on Se, 15% on Pt", "0.44: filled, 85% on Se, 14% on Pt", "1.55: empty, 59% on Se, 38% on Pt", "1.79: empty, 69% on Se, 30% on Pt"], "r²SCAN+rVV10 with spin–orbit coupling": ["0.06 (×2): filled", "0.29 (×2): filled", "0.99 (×2): empty"]}, "nearest_atoms": ["O -0.43 0.40 0.51", "Se -1.36 -0.30 -0.81", "Se 1.71 -2.26 0.86", "Se 0.34 -3.12 -0.90", "Pt -1.71 1.98 -0.10", "Pt 2.06 1.96 -0.29", "Se 2.27 0.03 -1.75", "Se -1.98 -2.54 1.80", "Se -3.47 0.98 1.36", "Se 0.14 3.04 -1.45", "Pt -3.42 -1.25 0.24", "Se 3.77 0.84 1.08", "Pt 3.78 -1.27 -0.24", "Se 2.01 3.99 1.19", "Pt -1.56 -4.41 0.22", "Se -1.60 4.07 1.26", "Pt 2.12 -4.56 0.02"], "next_states_found": [{"higher_by_eV": {"HSE06": 0.07}, "net_spin_μB": 0, "structure": "One O lies 0.17 Å inwards and 0.46 Å sideways from a site of Se, with 2 Pt at 2.06 Å. A site of Pt is empty, and around it Se–Se is 2.39 (×2), 3.27, 3.29, 3.59 (×2) and 3.83 (×2) Å, against 3.37 and 3.69 Å in the perfect sheet. The two sites are 2.50 Å apart. Of the host's atoms, these have drawn together: Se–Se from 3.37 to 2.39 Å (×2). The sheet bends by 0.2 Å across the cell."}, {"higher_by_eV": {"HSE06": 0.69}, "net_spin_μB": 2, "structure": "One O lies 0.37 Å inwards and 0.57 Å sideways from a site of Se, with 2 Pt at 2.02 and 2.04 Å. A site of Pt is empty, and around it Se–Se is 2.39, 3.49 (×2), 3.67, 3.69, 3.72, 3.86 and 4.01 Å, against 3.37 and 3.69 Å in the perfect sheet. The two sites are 2.50 Å apart. Of the host's atoms, these have drawn together: Se–Se from 3.37 to 2.39 Å. The sheet bends by 0.2 Å across the cell."}]}, {"charge": -1, "method": "HSE06", "net_spin_μB": 1, "structure": "One O lies 0.76 Å inwards and 0.89 Å sideways from a site of Se, with 1 Se at 1.74 Å and 1 Pt at 2.12 Å. From it, that site's other neighbours are 1 Pt at 3.17 Å. A site of Pt is empty, and around it Se–Se is 2.39, 3.29, 3.44, 3.50, 3.61, 3.77, 3.81 and 3.84 Å, against 3.37 and 3.69 Å in the perfect sheet. The two sites are 2.50 Å apart. Of the host's atoms, these have drawn together: Se–Se from 3.37 to 2.39 Å. The sheet bends by 0.3 Å across the cell.", "largest_moments_μB": ["Pt 0.39", "Se 0.35", "Se 0.08"], "Bader_charges_e": ["O -0.93"], "one_electron_levels_in_the_gap_eV": {"HSE06": ["0.24: up, filled, 82% on Se, 17% on Pt", "0.42: up, filled, 77% on Se, 22% on Pt", "0.90: up, filled, 71% on Se, 27% on Pt", "1.79: up, empty, 69% on Se, 30% on Pt", "0.31: down, filled, 84% on Se, 15% on Pt", "0.62: down, filled, 81% on Se, 18% on Pt", "1.80: down, empty, 69% on Se, 30% on Pt"], "r²SCAN+rVV10 with spin–orbit coupling": ["0.05: filled", "0.11: filled", "0.20: filled", "0.29: filled", "0.43: filled", "0.57: filled", "1.00: empty", "1.21: empty"]}, "charge_correction_eV": 0.75, "nearest_atoms": ["O -0.48 0.37 0.57", "Se -1.38 -0.31 -0.76", "Se 1.75 -2.23 0.87", "Se 0.36 -3.10 -0.87", "Pt -1.71 1.97 -0.07", "Pt 2.09 1.98 -0.33", "Se 2.27 0.01 -1.76", "Se -1.96 -2.51 1.83", "Se -3.48 0.97 1.40", "Se 0.13 3.01 -1.42", "Pt -3.43 -1.24 0.27", "Pt 3.80 -1.26 -0.25", "Se 3.81 0.87 1.02", "Pt -1.54 -4.39 0.25", "Se 2.08 4.01 1.12", "Se -1.56 4.07 1.27", "Pt 2.14 -4.55 0.04"], "next_states_found": [{"higher_by_eV": {"HSE06": 0.13}, "net_spin_μB": 1, "structure": "One O lies 0.74 Å inwards and 0.81 Å sideways from a site of Se, with 1 Se at 1.75 Å and 1 Pt at 2.11 Å. From it, that site's other neighbours are 1 Pt at 3.08 Å. A site of Pt is empty, and around it Se–Se is 2.94, 3.38, 3.41, 3.50, 3.62, 3.68 and 3.95 (×2) Å, against 3.37 and 3.69 Å in the perfect sheet. The two sites are 2.50 Å apart. The sheet bends by 0.2 Å across the cell."}, {"higher_by_eV": {"HSE06": 0.17}, "net_spin_μB": 1, "structure": "One O lies 0.21 Å inwards and 0.50 Å sideways from a site of Se, with 2 Pt at 2.05 Å. A site of Pt is empty, and around it Se–Se is 2.38, 2.94, 3.33 (×2), 3.55, 3.60, 3.80 and 3.98 Å, against 3.37 and 3.69 Å in the perfect sheet. The two sites are 2.50 Å apart. Of the host's atoms, these have drawn together: Se–Se from 3.37 to 2.38 Å. The sheet bends by 0.2 Å across the cell."}]}, {"charge": -2, "method": "HSE06", "net_spin_μB": 2, "structure": "One O lies 0.70 Å inwards and 0.88 Å sideways from a site of Se, with 1 Se at 1.74 Å and 1 Pt at 2.10 Å. From it, that site's other neighbours are 1 Pt at 3.17 Å. A site of Pt is empty, and around it Se–Se is 2.92, 3.36 (×2), 3.49, 3.62, 3.72, 3.91 and 3.96 Å, against 3.37 and 3.69 Å in the perfect sheet. The two sites are 2.50 Å apart. The sheet bends by 0.3 Å across the cell.", "largest_moments_μB": ["Se 0.45", "Pt 0.38", "Se 0.35", "Se 0.34", "Se 0.11"], "Bader_charges_e": ["O -0.92"], "one_electron_levels_in_the_gap_eV": {"HSE06": ["0.31: up, filled, 80% on Se, 19% on Pt", "0.47: up, filled, 82% on Se, 17% on Pt", "0.63: up, filled, 82% on Se, 17% on Pt", "0.95: up, filled, 74% on Se, 25% on Pt", "0.04: down, filled, 85% on Se, 14% on Pt", "0.18: down, filled, 85% on Se, 15% on Pt", "0.47: down, filled, 86% on Se, 13% on Pt", "0.75: down, filled, 80% on Se, 19% on Pt", "1.80: down, empty, 77% on Se, 22% on Pt"], "r²SCAN+rVV10 with spin–orbit coupling": ["0.27 (×2): filled", "0.41 (×2): filled", "0.57 (×2): filled", "0.79 (×2): filled", "1.23 (×2): empty"]}, "charge_correction_eV": 3.01, "nearest_atoms": ["O 0.36 0.82 0.66", "Se 1.19 0.09 -0.68", "Pt 1.58 2.39 -0.03", "Se -2.09 -1.81 1.05", "Se -0.34 -2.88 -1.04", "Pt -2.23 2.40 -0.25", "Se -2.39 0.40 -1.64", "Se 1.79 -2.12 1.78", "Se 3.35 1.38 1.42", "Se -0.27 3.42 -1.37", "Pt 3.28 -0.83 0.27", "Se -3.98 1.32 1.08", "Se -2.20 4.44 1.17", "Pt -3.99 -0.81 -0.17", "Se 1.45 4.51 1.30", "Pt 1.47 -4.02 0.21", "Pt -2.22 -4.05 0.04"], "next_states_found": [{"higher_by_eV": {"HSE06": 0.0}, "net_spin_μB": 0, "structure": "One O lies 0.69 Å inwards and 0.88 Å sideways from a site of Se, with 1 Se at 1.74 Å and 1 Pt at 2.10 Å. From it, that site's other neighbours are 1 Pt at 3.17 Å. A site of Pt is empty, and around it Se–Se is 2.93, 3.36 (×2), 3.50, 3.62, 3.72, 3.91 and 3.97 Å, against 3.37 and 3.69 Å in the perfect sheet. The two sites are 2.50 Å apart. The sheet bends by 0.3 Å across the cell. Its moments are opposed (a broken-symmetry state), so this isn't a true gap between multiplets."}, {"higher_by_eV": {"HSE06": 0.05}, "net_spin_μB": 0, "structure": "One O lies 0.24 Å inwards and 0.52 Å sideways from a site of Se, with 2 Pt at 2.04 and 2.06 Å. A site of Pt is empty, and around it Se–Se is 2.37, 3.38, 3.41, 3.49 (×2), 3.69, 3.74 and 4.12 Å, against 3.37 and 3.69 Å in the perfect sheet. The two sites are 2.50 Å apart. Of the host's atoms, these have drawn together: Se–Se from 3.37 to 2.37 Å. The sheet bends by 0.2 Å across the cell."}]}], "lowest_neutral_shapes_of_the_search": [{"method": "r²SCAN+rVV10, roughly, in the small cell", "above_the_lowest_eV": 0.0, "net_spin_μB": 0, "structure": "One O lies 0.16 Å inwards and 0.44 Å sideways from a site of Se, with 2 Pt at 2.06 Å. A site of Pt is empty, and around it Se–Se is 2.45 (×2), 3.29 (×2), 3.58, 3.60 and 3.79 (×2) Å, against 3.40 and 3.68 Å in the perfect sheet. The two sites are 2.50 Å apart. Of the host's atoms, these have drawn together: Se–Se from 3.40 to 2.44 Å and Se–Se from 3.40 to 2.45 Å. The sheet bends by 0.2 Å across the cell."}, {"method": "r²SCAN+rVV10, roughly, in the small cell", "above_the_lowest_eV": 0.14, "net_spin_μB": 0, "structure": "One O lies 0.84 Å inwards and 0.75 Å sideways from a site of Se, with 1 Se at 1.77 Å and 1 Pt at 2.16 Å. From it, that site's other neighbours are 1 Pt at 2.97 Å. A site of Pt is empty, and around it Se–Se is 2.43, 3.27, 3.51, 3.53, 3.57, 3.72, 3.75 and 3.78 Å, against 3.40 and 3.68 Å in the perfect sheet. The two sites are 2.51 Å apart. Of the host's atoms, these have drawn together: Se–Se from 3.40 to 2.43 Å. The sheet bends by 0.2 Å across the cell."}, {"method": "r²SCAN+rVV10, roughly, in the small cell", "above_the_lowest_eV": 0.29, "net_spin_μB": 2, "structure": "One O lies 0.37 Å inwards and 0.55 Å sideways from a site of Se, with 2 Pt at 2.04 Å. A site of Pt is empty, and around it Se–Se is 2.42, 3.42, 3.47, 3.56, 3.66 (×2), 3.80 and 3.92 Å, against 3.40 and 3.68 Å in the perfect sheet. The two sites are 2.51 Å apart. Of the host's atoms, these have drawn together: Se–Se from 3.40 to 2.42 Å."}, {"method": "r²SCAN+rVV10, roughly, in the small cell", "above_the_lowest_eV": 0.34, "net_spin_μB": 2, "structure": "One O lies 0.37 Å inwards and 0.52 Å sideways from a site of Se, with 2 Pt at 2.02 and 2.09 Å. A site of Pt is empty, and around it Se–Se is 2.42, 3.26, 3.34, 3.38, 3.41, 3.51, 3.69 and 3.76 Å, against 3.40 and 3.68 Å in the perfect sheet. The two sites are 2.51 Å apart. Of the host's atoms, these have drawn together: Se–Se from 3.40 to 2.42 Å. The sheet bends by 0.1 Å across the cell."}], "the_same_neutral_atoms_as_another_defect": {"lower_by_eV": {"HSE06": 0.23, "r²SCAN+rVV10": 0.4}, "method": "HSE06", "net_spin_μB": 0, "structure": "One Se lies 0.14 Å along the normal and 0.28 Å sideways from a site of Pt, with 1 O at 2.05 Å and 4 Se at 2.44, 2.49, 2.60 and 2.87 Å. One O lies 0.57 Å inwards and 0.11 Å sideways from a site of Se, with 1 Se at 2.05 Å and 2 Pt at 2.15 Å. A site of Se is empty, and around it Pt–Pt is 3.61 Å, against 3.69 Å in the perfect sheet."}, "run_times": ["r²SCAN+rVV10 single point in our DFT code (36 atoms): 16 s on 4 vCPUs (AMD EPYC).", "r²SCAN+rVV10 rough relaxations of the search, up to eight in turn, in our DFT code, 23 runs (35 atoms): 36 to 1,331 s each on 4 vCPUs (AMD EPYC 9755).", "relaxations with a learned potential, and not DFT (35 atoms): 4 s on one shared H100.", "r²SCAN+rVV10 single point in our DFT code, 7 runs (74 to 75 atoms): 33 to 194 s each on 16 vCPUs (AMD EPYC, AMD EPYC 9755).", "r²SCAN+rVV10 relaxation in our DFT code, 25 runs (74 atoms): 110 to 498 s each on 16 vCPUs (AMD EPYC 9755, Intel Xeon 6975P-C, Intel Xeon Platinum 8488C).", "HSE06 single point in our DFT code (75 atoms): 195 s on 16 vCPUs (AMD EPYC).", "HSE06 relaxation in our DFT code, 19 runs (74 atoms): 13 to 38 s each on one H100.", "r²SCAN+rVV10 search for a lower electronic state in our DFT code, 11 runs (74 atoms): 310 to 1,180 s each on 16 vCPUs (AMD EPYC 9755).", "HSE06 search for a lower electronic state in our DFT code, 9 runs (74 atoms): 35 to 118 s each on one H100.", "screened hybrid single point in our DFT code (75 atoms): 23 s on one H200.", "screened hybrid single point with a search for a lower electronic state in our DFT code, 5 runs (74 atoms): 45 to 107 s each on one H100.", "rev-vdW-DF2 single point in our DFT code (75 atoms): 33 s on 16 vCPUs (AMD EPYC).", "rev-vdW-DF2 relaxation with a search for a lower electronic state in our DFT code, 5 runs (74 atoms): 116 to 333 s each on 16 vCPUs (AMD EPYC 9755).", "r²SCAN+rVV10 spin–orbit single point in our DFT code (75 atoms): 12 s on one H100.", "r²SCAN+rVV10 spin–orbit single point with a search for a lower electronic state in our DFT code, 5 runs (74 atoms): 19 to 43 s each on one H100."]}